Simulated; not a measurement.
{"formula": "Sc3AgN", "space_group": "P4/mbm", "property": "electric field gradients and quadrupole couplings", "method": {"name": "r²SCAN", "program": "dft", "known_error": "In our tests on 74 crystals, none a known magnet or with a U, 83 quadrupole couplings lay typically 10% from the measured ones, but small ones can be far off, and in four salts with nearly degenerate d orbitals Fe's Mössbauer splittings were mostly 1.6 to 3 times too large."}, "notes": ["The gradients are for atoms at rest. Vzz is the tensor's principal value of largest size. A coupling is the size of eQVzz/h, for the isotope's tabulated quadrupole moment Q (Stone, IAEA, INDC(NDS)-0833, 2021). A site's number counts its element's sites in the structure's order.", "The gradients are those of the magnetic state, whose order, uneven filling of the orbitals or slight distortion can give a site a gradient or an asymmetry that the structure's symmetry forbids. Where it makes a site's atoms differ, the largest is given. An NQR line leaves out the hyperfine field of that order, which would split it."], "caution": "Some of these results are doubtful; see the notes after them.", "values": {"sites": {"Sc1": {"Vzz_1e21_V_per_m2": -6.44, "asymmetry": 0.0, "Vzz_axis": "along c (towards a neighbouring N)", "isotope": "45Sc", "quadrupole_coupling_size_MHz": 34.2, "highest_NQR_line_MHz": 7.34}, "Sc2": {"Vzz_1e21_V_per_m2": -6.55, "asymmetry": 0.1, "Vzz_axis": "at right angles to c (towards a neighbouring N)", "isotope": "45Sc", "quadrupole_coupling_size_MHz": 34.9, "highest_NQR_line_MHz": 7.46}, "Ag": {"Vzz_1e21_V_per_m2": 3.48, "asymmetry": 0.15}, "N": {"Vzz_1e21_V_per_m2": 0.23, "asymmetry": 0.0, "isotope": "14N", "quadrupole_coupling_size_MHz": 0.112, "highest_NQR_line_MHz": 0.084}}}, "structure": {"cell": {"a": 6.22, "c": 4.457}, "sites": [["Sc", "2a", 0, 0, 0], ["Sc", "4h", 0.2216, 0.7216, 0.5], ["Ag", "2d", 0, 0.5, 0], ["N", "2b", 0, 0, 0.5]], "relaxed_in": "r²SCAN", "starting_structure": "a calculated one from the Alexandria database"}, "ground_state": {"method": "r²SCAN", "program": "dft", "energy_above_hull_meV_per_atom": 23, "magnetic_order": "ferromagnetic", "kind_of_order_is_decided_in_this_method": false}, "notes_on_the_results": {"notes": ["At Ag and N, a coarser mesh of k-points may change the gradient by up to a quarter, or by 0.04 × 10²¹ V/m² where it is small.", "The remaining notes are on the crystal's structure and ground state.", "The crystal lies 23 meV per atom above another structure of this formula, one from OQMD in space group C2/m.", "The magnetic order is undecided, since the lowest states are too close to rank with confidence. DFT often gives a metal weak moments that the real one lacks, so this one's may not be real."]}, "run_times": {"this_property": ["r²SCAN single point with electric field gradients, 2 runs (10 atoms, spin-polarised): 31 s (1,000 k-points) and 72 s (2,304 k-points) on 16 vCPUs (Intel Xeon)."]}}